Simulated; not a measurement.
{"formula": "K2Na4Co2O5", "space_group": "P4_2/mnm", "property": "band gap", "method": {"name": "HSE06, without phonons or spin–orbit coupling", "program": "dft", "known_error": "In our tests on 44 magnetic insulators of 3d metals, HSE06 missed the measured gap, mostly an edge of absorption, by 0.7 eV on average, and was usually too wide."}, "notes": ["Excitations within a partly filled d shell can absorb light far below this gap.", "The remaining notes are on the crystal's structure and ground state.", "r²SCAN+U can choose the wrong magnetic order, or give one to a crystal that really has none."], "caution": "The crystal's structure or ground state is in some doubt; see the notes after the results.", "values": {"band_gap_eV": 3.19, "gap_type": "indirect, but nearly direct", "valence_top_at": "X", "conduction_bottom_at": "Γ", "least_direct_gap_eV": 3.21, "least_direct_gap_at": "Γ", "sizes_of_the_largest_moments_within_atomic_spheres_μB": {"Co": 2.37, "O": 0.16}}, "structure": {"cell": {"a": 6.289, "c": 10.316}, "sites": [["K", "4f", 0.3042, 0.3042, 0], ["Na", "4d", 0, 0.5, 0.25], ["Na", "4e", 0, 0, 0.2207], ["Co", "4g", 0.2139, 0.7861, 0], ["O", "2a", 0, 0, 0], ["O", "8j", 0.2158, 0.2158, 0.3358]], "relaxed_in": "r²SCAN+U (U = 2.3 eV on Co)", "starting_structure": "a measured one from the Crystallography Open Database"}, "ground_state": {"method": "r²SCAN+U", "program": "dft", "energy_above_hull_meV_per_atom": 0, "band_gap_eV": 2.36, "magnetic_order": "antiferromagnetic"}, "notes_on_the_results": {"notes": ["The remaining notes are on the crystal's structure and ground state.", "The lowest calculated mixture of competing phases rests on the fitted energy of Co, with which that metal's compounds are usually off by 0.1 eV for each of its atoms, and seldom by over 0.3. Alloys and other metal-rich compounds of Co are left out in r²SCAN+U, and one of them might lower the mixture."]}, "run_times": {"this_property": ["HSE06 single point with band energies (26 atoms, 18 k-points, bands at 6 k-points, spin-polarised): 87 s on 16 vCPUs (AMD EPYC)."]}}